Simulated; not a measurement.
{"formula": "Tl2CeO2F2", "space_group": "I4/mmm", "property": "band gap", "method": {"name": "HSE06, without phonons or spin–orbit coupling, but for the values that name the coupling", "program": "dft", "known_error": "In our three tests on gaps that end in an empty f level, HSE06 without spin–orbit coupling lay 0 to 1.1 eV above the measured optical gap."}, "notes": ["The change that spin–orbit coupling makes to the gap is from HSE06 made self-consistent with it.", "In our tests on five halides of Tl or Pb, HSE06's gap with the coupling was 0.4 to 1.0 eV narrower than the measured one.", "Coordinates of k are in the reciprocal axes of the conventional cell."], "structure": {"cell": {"a": 4.39, "c": 14.311}, "sites": [["Tl", "4e", 0, 0, 0.3552], ["Ce", "2a", 0, 0, 0], ["O", "4c", 0, 0.5, 0], ["F", "4e", 0, 0, 0.1603]], "relaxed_in": "r²SCAN", "starting_structure": "a calculated one from the Alexandria database"}, "values": {"band_gap_eV": 3.61, "gap_type": "indirect", "valence_top_at": "Γ", "conduction_bottom_at": "zone-boundary point k = (0.5, 0.5, 0)", "least_direct_gap_eV": 3.75, "least_direct_gap_at": "Γ", "band_gap_with_spin_orbit_eV": 3.41, "least_direct_gap_with_spin_orbit_eV": 3.68}, "ground_state": {"method": "r²SCAN", "program": "dft", "energy_above_hull_meV_per_atom": 119, "band_gap_eV": 2.28, "band_gap_with_spin_orbit_eV": 2.16, "magnetic_order": "none"}, "run_times": {"this_property": ["HSE06 single point with band energies (7 atoms, 64 k-points, bands at 4 k-points): 35 s on 16 vCPUs (Intel Xeon).", "HSE06 single point (7 atoms, 32 k-points): 13 s on 16 vCPUs (Intel Xeon).", "HSE06+SOC single point (7 atoms, 32 k-points): 61 s on 16 vCPUs (Intel Xeon).", "Together these used 29 vCPU-minutes."]}}